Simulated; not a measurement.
{"formula": "SrWF6", "space_group": "P-1", "property": "refractive index and optical absorption", "method": {"name": "r²SCAN+U by independent particles, moved to HSE06's gap, without excitons, local fields, phonons or spin–orbit coupling", "program": "dft", "known_error": "We have no test on magnets, and in our tests on 54 other crystals with direct gaps over 1.2 eV, it missed the refractive index measured below the gap by 3% on average."}, "notes": ["Those differ slightly, which adds to the error of any difference between the runs, and can by itself fail a check.", "In a magnet one shift for all transitions is crude, and those within an ion's own shell, which colour many such crystals, are missing. If p, d or f levels of W form a band edge, spin–orbit coupling mixes them, which can brighten a weak or forbidden transition, though not one that parity forbids, and can shrink the spread between polarisations.", "Spin–orbit coupling, which is left out, may change the gap and this spectrum.", "The onsets share the error of HSE06's gap. In our one test on a magnet of a 4d or 5d metal HSE06's gap was about 2 eV wider than the measured one, and in 44 magnetic insulators of 3d metals it missed by 0.7 eV on average.", "The remaining notes are on the crystal's structure and ground state.", "The gap in r²SCAN+U may be too narrow, but a U on Mo or W can also open a gap in a crystal that is really a metal.", "The magnetic orders were compared without spin–orbit coupling, which is strong on W, and can change which is lowest.", "r²SCAN+U can choose the wrong magnetic order, or give one to a crystal that really has none."], "caution": "Some of these results are doubtful; see the notes after them.", "structure": {"cell": {"a": 4.486, "b": 5.616, "c": 5.442, "alpha": 74.09, "beta": 81.01, "gamma": 71.07}, "sites": [["Sr", "1a", 0, 0, 0], ["W", "1h", 0.5, 0.5, 0.5], ["F", "2i", 0.2078, 0.7583, 0.671], ["F", "2i", 0.182, 0.5472, 0.2699], ["F", "2i", 0.4534, 0.1815, 0.7776]], "relaxed_in": "r²SCAN+U (U = 3 eV on W)", "starting_structure": "a calculated one from the Alexandria database"}, "values": {"refractive_index_at_long_wavelengths": 1.55, "electronic_permittivity": 2.39, "refractive_index_at_589_nm": 1.56, "refractive_index_at_589_nm_by_polarisation": {"at 42° from a": 1.53, "at 35° from c": 1.57, "at 48° from a": 1.58}, "birefringence_at_long_wavelengths": 0.047, "birefringence_at_589_nm": 0.05, "abbe_number": null, "onset_of_direct_absorption_at_1_per_μm_eV": 3.51, "onset_above_band_gap_eV": 1.19, "onset_of_direct_absorption_at_10_per_μm_eV": 6.54, "direct_absorption_at_589_nm_per_μm": 0, "efficiency_of_an_ideal_solar_cell_0.5_μm_thick_by_direct_absorption_percent": 0.6}, "ground_state": {"method": "r²SCAN+U", "program": "dft", "energy_above_hull_meV_per_atom": 0, "magnetic_order": "antiferromagnetic"}, "notes_on_the_results": {"notes": ["Every transition is moved down by 0.22 eV, which makes the least direct gap 2.35 eV, as in HSE06. The band gap in HSE06 is 2.32 eV, and without phonons nothing is absorbed between the two.", "The transition across r²SCAN+U's least direct gap is forbidden or nearly so: its Kane energy 2|p|²/m is under 0.01 eV. No transition at that point up to 3.0 eV higher has a mean Kane energy of 1 eV.", "Direct absorption that is under 1 per μm, but can still matter in a thick piece, begins at the least direct gap of 2.35 eV.", "Some polarisation reaches 1 per μm at 3.49 eV, but from 4.50 to 5.82 eV none does, and only at 6.12 eV do they all. The first polarisation lies at 8° from a and the last at 53° from b, 62° apart. In between, the strongest absorption falls back to 0.00 per μm, at 3.74 eV.", "Up to 9 eV, the mean ε₂, smoothed, has peaks of 1.0 at 6.9 eV, 1.5 at 7.9 eV and 1.2 at 8.8 eV.", "The mean index rises by 0.0089 from 656 to 486 nm, for an Abbe number of 63.5, which doesn't count, since the crystal absorbs at or near those wavelengths.", "Sunlight (AM1.5G) offers 8.6 mA/cm² above the band gap of 2.32 eV, of which a film 500 nm thick on a mirror, with no reflection at its front, absorbs 0.4. With only the radiative loss of a perfect absorber with that gap, a film's efficiency would be 0.6%.", "A weaker band lies below the main absorption, and the onset at 1 per μm may be either's.", "The remaining notes are on the crystal's structure and ground state.", "The crystal's relaxation moved far from the starting structure."]}, "run_times": {"this_property": ["HSE06 single point with band energies (16 atoms, 32 k-points, bands at 4 k-points, spin-polarised): 44 s on 16 vCPUs (AMD EPYC).", "PBEsol+U single point, 2 runs (16 atoms, 12 k-points, spin-polarised): 7 to 10 s each on 4 vCPUs (AMD EPYC).", "PBEsol+U search for the lowest filling of the orbitals (16 atoms, 12 k-points, spin-polarised, light settings): 28 s on 4 vCPUs (AMD EPYC).", "HSE06 single point with band energies (16 atoms, 32 k-points, bands at 4 k-points, spin-polarised): 4.0 min on 16 vCPUs (AMD EPYC).", "r²SCAN+U single point with independent-particle optics, 2 runs (16 atoms, 180 k-points, spin-polarised): 64 s (1 k-point for the optics, 47 empty bands) and 17 min (72 empty bands) on 16 vCPUs (AMD EPYC).", "Together these used 6.1 vCPU-hours."]}}